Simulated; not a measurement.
{"formula": "Ba2CrO4", "space_group": "P2_1/c", "property": "band gap", "method": {"name": "HSE06, without phonons or spin–orbit coupling", "program": "dft", "known_error": "In our tests on 44 magnetic insulators of 3d metals, HSE06 missed the measured gap, mostly an edge of absorption, by 0.7 eV on average, and was usually too wide."}, "notes": ["Excitations within a partly filled d shell can absorb light far below this gap.", "The remaining notes are on the crystal's structure and ground state.", "r²SCAN+U can choose the wrong magnetic order, or give one to a crystal that really has none.", "With a U, an order of the d orbitals can distort a crystal far more than it really does."], "caution": "The crystal's structure or ground state is in some doubt; see the notes after the results.", "values": {"band_gap_eV": 3.31, "gap_type": "direct", "valence_top_at": "Γ", "conduction_bottom_at": "Γ", "least_direct_gap_eV": 3.31, "sizes_of_the_largest_moments_within_atomic_spheres_μB": {"Cr": 1.5}}, "structure": {"cell": {"a": 5.972, "b": 7.636, "c": 11.801, "beta": 117.61}, "sites": [["Ba", "4e", 0.0358, 0.0023, 0.3035], ["Ba", "4e", 0.3156, 0.1533, 0.0742], ["Cr", "4e", 0.3367, 0.7184, 0.0803], ["O", "4e", 0.1477, 0.678, 0.6404], ["O", "4e", 0.2198, 0.6847, 0.4246], ["O", "4e", 0.2992, 0.0089, 0.5758], ["O", "4e", 0.3451, 0.217, 0.8346]], "relaxed_in": "r²SCAN+U (U = 1 eV on Cr)", "starting_structure": "a measured one from the Crystallography Open Database"}, "ground_state": {"method": "r²SCAN+U", "program": "dft", "energy_above_hull_meV_per_atom": 0, "band_gap_eV": 1.87, "magnetic_order": "ferrimagnetic", "kind_of_order_is_decided_in_this_method": false}, "notes_on_the_results": {"notes": ["Both edges belong to the majority spin.", "The remaining notes are on the crystal's structure and ground state.", "The crystal's relaxation began in space group Pna2_1 with 28 atoms in the primitive cell, and didn't keep that symmetry.", "The magnetic order is undecided, since the lowest states are too close to rank with confidence."]}, "run_times": {"this_property": ["HSE06 single point with band energies (28 atoms, 18 k-points, bands at 4 k-points, spin-polarised): 1.9 min on 16 vCPUs (AMD EPYC)."]}}